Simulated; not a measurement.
{"formula": "C14H12Ag2N8S2", "space_group": "Aea2", "property": "point defect", "of": {"defect": "Ag vacancy"}, "method": {"name": "r²SCAN+rVV10 supercell at one k-point, searched from several starting structures in PBEsol, corrected for its size, and set against HSE06's band edges", "program": "VASP 6.6.1, with our DFT code for the band edges and the permittivity, and pydefect 0.10.1 for the correction"}, "notes": ["Charges from +3 to −1 were calculated, in a supercell of 152 atoms whose images lie 11.1 Å apart. There, at one mean-value k-point, away from Γ, VASP relaxed 15 defect structures with PBEsol, and then, with r²SCAN+rVV10, the best at each charge that the defect held. A relaxation stops, often at its first step in the second functional, once it is predicted to gain under 4 meV more in the first or 8 meV in the second, and that gain is counted. One that runs out of steps may have up to 50 meV left. The size correction (after Kumagai and Oba) uses a static permittivity taken as 4.1 to 5.2 by axis. In our DFT code's perturbation theory with r²SCAN a polar vibration is too near zero in frequency to fix the permittivity, and that vibration is taken as real and very soft.", "Only the nearest neighbours are listed, so longer bonds may be left out.", "The remaining notes are on the crystal's structure and ground state.", "r²SCAN+rVV10 puts Cu's and Ag's filled d levels too high, so such a compound's gap is typically 0.6 to 1.1 eV too narrow, and can close."], "caution": "Some of these results are doubtful; see the notes after them.", "structure": {"cell": {"a": 12.312, "b": 21.128, "c": 6.595}, "sites": [["Ag", "8b", 0.2194, 0.2375, -0.0183], ["C", "8b", 0.0303, 0.2167, 0.3424], ["C", "8b", 0.0992, 0.4238, 0.6109], ["C", "8b", 0.1241, 0.3623, 0.553], ["C", "8b", 0.1347, 0.496, 0.1491], ["C", "8b", 0.1598, 0.059, 0.7381], ["C", "8b", 0.1953, 0.3853, 0.078], ["C", "8b", 0.2208, 0.4485, 0.1238], ["N", "8b", 0.0396, 0.4782, 0.0889], ["N", "8b", 0.0504, 0.2548, 0.8632], ["N", "8b", 0.1759, 0.4669, 0.6461], ["N", "8b", 0.2277, 0.3428, 0.5415], ["H", "8b", 0.0153, 0.4383, 0.631], ["H", "8b", 0.0614, 0.3282, 0.5173], ["H", "8b", 0.1096, 0.0952, 0.6666], ["H", "8b", 0.1115, 0.3696, 0.0712], ["H", "8b", 0.1421, 0.059, 0.9008], ["H", "8b", 0.2457, 0.0695, 0.7204], ["S", "8b", 0.1403, 0.1741, 0.3028]], "relaxed_in": "r²SCAN+rVV10", "starting_structure": "a measured one from the Crystallography Open Database"}, "values": {"stable_charges": null, "transition_levels": null, "formation_energy_with_fermi_level_at_valence_band_top_eV": null, "formation_energy_with_fermi_level_in_mid_gap_eV": null}, "ground_state": {"method": "r²SCAN+rVV10", "program": "our DFT code", "energy_above_hull_meV_per_atom": 279, "magnetic_order": "none"}, "notes_on_the_results": {"notes": ["The band edges are HSE06's, by our DFT code, 2.6 eV apart. Aligned by the mean electrostatic potential, HSE06's valence-band top lies 0.50 eV below r²SCAN+rVV10's, and its conduction-band bottom 0.42 eV above r²SCAN+rVV10's, whose gap is 1.63 eV with the supercell's settings. Unless it is said below, a deep level stays put while those edges move, so its depth changes by that edge's shift.", "The defect's levels aren't settled, since at a charge of +3 a run didn't finish or didn't settle.", "The study goes on without counting those runs of the defect, so none of the numbers below is settled. That leaves no calculated state at a charge of +3, though one there may be stable. It may lie far lower, so any formation energy below may be far too high, and any charge beyond those that were calculated is a guess. As the Fermi level rises through the gap, the defect's charge goes from +1 to 0, then −1. (+1/0) isn't settled: at a charge of 0, no state was found that holds its hole, but with a calculated band mass of 3.2 free-electron masses that would be bound too tightly for a hydrogen-like model. The charge of +1 may not be stable at all, since the state at a charge of 0 may lie lower. (0/−1) isn't settled: at a charge of 0, no state was found that holds its hole, but with a calculated band mass of 3.2 free-electron masses that would be bound too tightly for a hydrogen-like model. Whatever that state's energy, the charges +1 and −1 cross 0.24 eV above the valence-band top and 2.32 eV below the conduction-band bottom, so the acceptor level is at least that deep.", "At a charge of +1, one S atom nearby moves 1.5 Å towards the site, and then has 1 C at 1.68 Å and 1 N at 1.71 Å. At a charge of −1, its 2 nearest N (at first 2.25 to 2.35 Å away) move about 0.15 Å outwards, and its 2 nearest S (at first 2.48 to 2.69 Å away) move by up to 0.1 Å outwards and 0.2 Å inwards.", "Formation energy, not settled: 0.85 eV with the Fermi level in mid-gap (1.66 eV at the valence-band top and −0.43 eV at the conduction-band bottom), with a chemical potential, counted from the element at 0 K, of −0.12 eV for Ag, in equilibrium with elemental C, solid Ag₂S from the Materials Project, solid C₃H₆N₆, solid (NH₄)₂S₅ from the Materials Project and solid (NH₄)₂S from OQMD. By these energies the crystal can't form from H₂ and N₂ at 1000 K and 1 bar (−0.71 eV for H and −1.03 eV for N), so, of the growths that its competing phases allow, the one that needs the least of those gases is taken, whether or not it is the best. Where the energy is below zero, the defect would form until it had moved the Fermi level. These energies put the crystal 279 meV per atom above its competing phases of other formulas, so it is taken as level with them, which narrows the chemical potentials' range or fixes them.", "At a charge of +3 at least one starting structure didn't settle, or rearranged the whole cell, and is left out.", "These further numbers aren't settled. With a calculated band mass of 3.2 free-electron masses, a hydrogen-like model would bind the hole at a charge of 0 by roughly 1.9 eV, though it doesn't hold for so tight an orbit.", "The remaining notes are on the crystal's structure and ground state.", "Its volume ends 8% smaller and its cell's c ends 6% shorter than in the measured structure from which it began."], "on_the_method": {"known_error": "This sort of defect wasn't checked systematically, but donors' levels deeper than 0.1 eV were 0.4 eV from measured ones on average, and anion vacancies' 0.6 eV; formation energies were 0.5 eV off for Schottky and Frenkel pairs, nearly all in halides, and a like calculation of neutral oxygen vacancies was 0.8 eV off."}}, "run_times": {"this_property": ["Our DFT code, r²SCAN single point, 2 runs (76 atoms): 12 s (12 k-points) and 24 s (48 k-points) on 16 vCPUs (AMD EPYC).", "Our DFT code, r²SCAN single point with band energies, 3 runs (76 atoms): from 19 s (12 k-points, bands at 9 k-points) to 30 s (12 k-points, bands at 35 k-points) on 16 vCPUs, summing to 78 s.", "Our DFT code, HSE06 single point (76 atoms, 12 k-points): 3.8 min on 32 vCPUs (Intel Xeon).", "Our DFT code, r²SCAN DFPT Γ-point phonons, permittivity and Born charges with their ground state (76 atoms, 24 k-points, further k-points of its own for the field's response): 14 min on 16 vCPUs (Intel Xeon).", "pydefect, finite-size charge corrections, 13 runs: 2 to 3 s each on 4 vCPUs, summing to 31 s.", "Its runs, timed or not, include those on the perfect crystal, and any on an element, but not those behind its hull of competing phases."]}}